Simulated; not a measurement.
{"formula": "U3Ir3Sb4", "space_group": "I-43d", "property": "vacancy", "of": {"defect": "Ir vacancy", "charge": 0}, "method": {"name": "r²SCAN supercell, relaxed in a fixed cell", "program": "dft", "known_error": "In 25 pure metals the vacancy's energy was 0.3 eV from the measured one on average and up to 1.1 eV off; no alloy or metallic compound was checked, and of magnetic compounds only two oxides, whose O vacancies were 0.3 and 0.9 eV too high."}, "notes": ["It is in a ferrimagnetic supercell of 60 atoms that repeats every 9.7 Å.", "In the compound the chemical potential of Ir is at most its element's, and wherever it is lower, the vacancy costs less by as much.", "The values leave out spin–orbit coupling.", "The remaining notes are on the crystal's structure and ground state.", "A partly filled 5f shell has several states in r²SCAN, and a calculation can end in one that is up to 0.1 eV per atom above the lowest, with another gap and another ranking of the magnetic orders. In our tests, r²SCAN's volumes for metals with moments on uranium ran from 4% too small to 7% too large.", "DFT can miss strong correlation in the 5f bands of uranium, so the real states at the Fermi level may be quite different.", "r²SCAN can give a metal moments that are too large, or that the real one lacks, and can choose the wrong order."], "caution": "Some of these results are doubtful; see the notes after them.", "structure": {"cell": {"a": 9.683}, "sites": [["U", "12a", 0.375, 0, 0.25], ["Ir", "12b", 0.875, 0, 0.25], ["Sb", "16c", 0.0835, 0.0835, 0.0835]], "relaxed_in": "r²SCAN", "starting_structure": "a calculated one from the Materials Project"}, "values": {"formation_energy_with_its_atom_put_in_its_element_eV": 0.88, "element_as": "fcc Ir (space group Fm-3m)", "change_of_net_moment_muB": null}, "ground_state": {"method": "r²SCAN", "program": "dft", "energy_above_hull_meV_per_atom": 0, "magnetic_order": "ferrimagnetic", "kind_of_order_is_decided_in_this_method": false}, "notes_on_the_results": {"notes": ["Another defect let the crystal relax to a form that is 4 meV per atom lower, so the crystal may be unstable, though in a metal so small a gain may come from the sampling of k-points.", "A magnetic order or a slight distortion makes its Ir atoms unlike, and this is the cheapest that was calculated.", "Relaxing moves the nearest atoms: 4 Sb by 0.06 Å inwards; 4 U by 0.05 Å inwards on average.", "The defect could be counted from the undistorted perfect supercell, which has 13.9 μB, or from the one relaxed without it, which has 13.3, so its moment is unsure.", "Relaxed again without the vacancy, the supercell stays 0.06 eV above the undistorted crystal, so the vacancy is set against the undistorted one, with only 0.05 eV taken off for that. A learned potential (PET-OMat) gave DFT its first guesses, and found no other low minimum by pushing the atoms around this vacancy. Also relaxed: another Ir, at the same energy (its largest move is Sb's 0.08 Å); a third Ir, 0.20 eV higher (its largest move is Sb's 0.10 Å). Part of that comparison is only on the relaxation's coarser k-points.", "The supercell may have ended in another state of the 5f electrons than the perfect crystal, which would shift this energy.", "The remaining notes are on the crystal's structure and ground state.", "The ground state's moments on uranium are the spins alone, without the orbital moments that spin–orbit coupling brings. The real moments on uranium, and their order, may be quite different, and in many such metals they vanish.", "The magnetic order is undecided, since the lowest states are too close to rank with confidence.", "A distortion to a lower symmetry strains the crystal by up to 0.4% and shifts atoms by up to 0.04 Å, which is averaged out in the structure that is given."]}, "run_times": {"this_property": ["The learned potential PET-OMat, relaxations of a supercell with a vacancy (59 atoms, 3 defect positions): 28 s on 16 vCPUs (Intel Xeon).", "r²SCAN relaxation in a fixed cell, 4 runs (15 k-points, spin-polarised): from 7.5 min (60 atoms, 4 steps) to 12 min (59 atoms, 5 steps) on 16 vCPUs (AMD EPYC), summing to 36 min.", "r²SCAN single point, 7 runs (spin-polarised): from 3.5 min (59 atoms, 15 k-points) to 31 min (59 atoms, 120 k-points) on 16 vCPUs, summing to 1.9 h.", "r²SCAN single point (20 atoms, 45 k-points, spin-polarised): 1.7 min on 4 vCPUs (AMD EPYC).", "Together these used 41 vCPU-hours.", "Its runs, timed or not, include those on the perfect crystal, but not any shared ones behind its element's energy."]}}